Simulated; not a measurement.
{"formula": "CaSnIrO6", "space_group": "P-31c", "property": "magnetic ordering temperature, exchange couplings and magnons", "method": {"name": "r²SCAN linear response, with a classical Monte Carlo", "program": "The DFT code and UppASD 6.0.2", "known_error": "On insulators it came within a fifth of the measured ordering temperature for 10 of 16 in our first test, but within a quarter for only 3 of 11 in a second, where it gave 0.5 to 5 times the measured one."}, "notes": ["These values belong to the calculated collinear order, which may well not be the real one, and another order would have others.", "The spins are turned slightly, with all the electrons free to relax, and the energy is mapped on E = −Σ J e·e over pairs of unit vectors, so a positive J favours parallel spins.", "The response is on a k-mesh of 72 points, with 372 empty bands and a smearing of 0.05 eV.", "The model leaves out anisotropy, which can hold a collinear order against a small gain.", "The Curie–Weiss temperature is much rougher than an ordering temperature, and can have the wrong sign where couplings compete.", "A coupling's neighbours are the number of such pairs that an atom of its first site has, on average.", "With the same couplings, quantum spins S would have mean-field and Curie–Weiss temperatures (S + 1)/S times as large as these classical ones.", "The values leave out spin–orbit coupling.", "The remaining notes are on the crystal's structure and ground state.", "The magnetic orders were compared without spin–orbit coupling, which is strong on Ir, and can change which is lowest.", "r²SCAN can choose the wrong magnetic order, or give one to a crystal that really has none."], "caution": "Some of these results are doubtful; see the notes after them.", "structure": {"cell": {"a": 5.291, "c": 9.866}, "sites": [["Ca", "2b", 0, 0, 0], ["Sn", "2c", "1/3", "2/3", 0.25], ["Ir", "2d", "2/3", "1/3", 0.25], ["O", "12i", 0.0196, 0.3752, 0.6412]], "relaxed_in": "r²SCAN", "starting_structure": "a calculated one from the Alexandria database"}, "values": {"neel_temperature_K": null, "mean_field_temperature_K": null, "curie_weiss_temperature_K": -321, "model_keeps_the_order": false, "magnon_bandwidth_meV": null, "mean_spins_with_what_they_induce_μB": {"Ir": 2.78}, "chief_couplings": [{"pair": "Ir–Ir", "distance_Å": 5.29, "neighbours": 6, "spins": "67% opposed", "J_meV": -12.9}, {"pair": "Ir–Ir", "distance_Å": 5.8, "neighbours": 2, "spins": "opposed", "J_meV": -1.2}, {"pair": "Ir–Ir", "distance_Å": 5.8, "neighbours": 4, "spins": "half opposed", "J_meV": -0.7}, {"pair": "Ir–Ir", "distance_Å": 7.85, "neighbours": 6, "spins": "parallel", "J_meV": {"from": -0.25, "to": -0.14}}]}, "ground_state": {"method": "r²SCAN", "program": "dft", "energy_above_hull_meV_per_atom": 42, "magnetic_order": "antiferromagnetic", "kind_of_order_is_decided_in_this_method": false}, "notes_on_the_results": {"notes": ["In this calculation it is an insulator. The moment on O (0.18 μB) counts as induced, and not as a spin.", "All of one atom's couplings add up to: Ir +20.6 meV. In such a sum each counts as positive where it favours this order. The model fades them out between 7 and 14 Å, and each sum is of the faded ones, though the chief couplings are given whole. Pairs that the crystal's symmetry relates have different couplings in this order, which no Heisenberg model on a rigid lattice would give. The couplings are therefore averaged, and then add up to: Ir +27.5 meV. In the model, parallel spins lie 55 meV per spin above this order, with the structure held.", "Cooled in UppASD, the model ends in a spiral or canted state, 5.1 meV per spin below this order. That gain is 27.2% of the cooled state's energy. In that state the Ir–Ir pairs at 5.29 Å that are parallel in this order have a mean cosine of −0.50, and the Ir–Ir pairs at 5.29 Å that are opposed in this order have a mean cosine of −0.50. That is for the averaged couplings. With those that were calculated, a small turn lowers this order's energy markedly, so a canted state or another order may lie lower.", "In a classical Monte Carlo (UppASD) the cooled state orders at 52 K, against 146 K in mean field. Since that state isn't the collinear order that was calculated, neither of its temperatures is given as a value. Couplings from small turns may not hold so far from the calculated order, so they suggest only that turning some spins would lower it. In two directions or three the order has next to no stiffness against a slow twist, since its couplings are weak there, or cancel. The Monte Carlo's figure then rests on what little holds the order together, and on the shape of the sample that was simulated, so it isn't given as a value. Whether and where the real crystal orders would also depend on quantum fluctuations and on the anisotropy, which is left out.", "The remaining notes are on the crystal's structure and ground state.", "The magnetic order is undecided, since the states that were compared may fill their orbitals differently.", "Without a U, the gap in r²SCAN of a compound with moments on an open d shell can be several times too narrow."]}, "run_times": {"this_property": ["r²SCAN single point (36 atoms, 45 k-points, spin-polarised, light settings): 12 s on 16 vCPUs (AMD EPYC).", "r²SCAN single point with exchange couplings (36 atoms, 72 k-points, spin-polarised): 21 min on 16 vCPUs (AMD EPYC).", "UppASD, classical Heisenberg Monte Carlo temperature scan with the model's ground state (4 spins and 180 couplings per cell, supercells of some thousands of spins): 2.0 min on 16 vCPUs (AMD EPYC).", "Together these used 6.2 vCPU-hours."]}}